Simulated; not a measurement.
{"formula": "NaSr3CoO6", "space_group": "R-3c", "property": "effective masses", "method": {"name": "r²SCAN+U without spin–orbit coupling or phonons, as the bare bands' conductivity masses, averaged over each edge's carriers at 300 K", "program": "The DFT code and BoltzTraP2 26.3.1"}, "notes": ["A carrier's mass is the harmonic mean over directions.", "The distance to the next band is the least at one k-point, among the states within 0.1 eV of the edge.", "The moments are held in their order, which a real crystal may have lost at 300 K. Another order, even of nearly the same energy, can halve or double a heavy mass.", "These masses can depend strongly on the U, and with the same U two codes differed by a quarter in one of our tests. Real carriers in such a crystal may hop as small polarons, which are left out.", "Coordinates of k are in the reciprocal axes of the conventional cell.", "The remaining notes are on the crystal's structure and ground state.", "In our tests on oxides, the gap in r²SCAN with a U missed measured ones by 0.5 eV on average, and was about as often too wide as too narrow.", "r²SCAN+U can choose the wrong magnetic order, or give one to a crystal that really has none."], "caution": "Some of these results are doubtful; see the notes after them.", "values": {"electron_mass_mₑ": 6.1, "electron_masses_by_direction_mₑ": {"in the ab plane": 6.1, "along c": 6.1}, "electron_density_of_states_mass_mₑ": 6.9, "effective_density_of_conduction_states_at_300_K_per_cm3": 4.5e+20, "conduction_bottom_at": "Γ", "distance_to_the_next_conduction_band_of_its_spin_eV": 0.0, "hole_mass_mₑ": 3.6, "hole_masses_by_direction_mₑ": {"in the ab plane": 4.0, "along c": 3.0}, "hole_density_of_states_mass_mₑ": 7.0, "effective_density_of_valence_states_at_300_K_per_cm3": 4.7e+20, "valence_top_at": "zone-boundary point k = (0.5, 0.5, 0)", "distance_to_the_next_valence_band_of_its_spin_eV": 0.0}, "structure": {"cell": {"a": 9.465, "c": 11.395}, "sites": [["Na", "6a", 0, 0, 0.25], ["Sr", "18e", 0.3608, 0, 0.25], ["Co", "6b", 0, 0, 0], ["O", "36f", 0.0207, 0.1727, 0.4037]], "relaxed_in": "r²SCAN+U (U = 2.3 eV on Co)", "starting_structure": "a guess, made by putting other elements into another crystal's structure, and relaxing or resizing it with learned potentials"}, "ground_state": {"method": "r²SCAN+U", "program": "dft", "energy_above_hull_meV_per_atom": 13, "magnetic_order": "antiferromagnetic"}, "notes_on_the_results": {"notes": ["Two bands of one spin meet at the conduction bottom, to within 5 meV.", "HSE06 puts the valence top at Γ, so the holes' masses may differ from these.", "The gap of these bands, 0.96 eV, is well under HSE06's, 2.15, but HSE06 can overstate the gaps of such compounds, so either may be the nearer."], "on_the_method": {"known_error": "We have no test on magnets or on bands as narrow as its electrons' and holes', whose masses depend strongly on the functional and the U, and whose real carriers often hop as small polarons."}}, "run_times": {"this_property": ["r²SCAN+U single point with band energies, 5 runs (22 atoms, 128 k-points, spin-polarised): from 35 s (bands at 35 k-points) to 1.9 min (bands at 320 k-points) on 16 vCPUs (Intel Xeon), summing to 5.9 min.", "BoltzTraP2, band interpolation and Boltzmann transport (22 atoms, 24 bands, 541 irreducible k-points): 10 s on 4 vCPUs (AMD EPYC).", "Together these used 96 vCPU-minutes."]}}